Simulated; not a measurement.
{"material": "amorphous SiO₂/largely crystalline HfO₂ with an oxide layer of Nd, at 3.6×10¹⁴ cations/cm²", "family": "thinner and thicker dipole layers between amorphous silica and largely crystalline hafnia", "design": {"dopant": "Nd", "codopant": null, "share": 50, "cations": 4}, "added_cations_1e14_per_cm2": {"Nd": 3.63}, "method": "Learned potentials made this structure. NEP89 quenched the two films, and PET-MAD relaxed them, and then, with every mass set to 25 u, melted the middle of the stack at 5000 K, held it at 3200 K for 4.5 ps, cooled it to 1400 K in 9 ps and then to 100 K, and relaxed it. r²SCAN in our DFT code at 500 eV (PAW, Γ point, dipole correction) then relaxed it for up to 12 steps, towards 0.12 eV/Å. Atoms tagged 0 stayed where the potentials put them, and those tagged 2 moved as one body. The undoped stacks' and crystalline oxides' values were calculated beforehand in our DFT code, with the same PAW files. A threshold shift is the vacuum step of a blank, which is the same stack with a layer of HfO₂, less this stack's. The learned potential is poor for open 4f shells, so it melted La in place of Nd, and only the DFT relaxation tells the two apart. There Nd is trivalent, with its 4f electrons held in the core, so their levels are left out of the gap. The blank's layer has as many cations as this one. What HSE06 adds to the blank is taken from a blank with eight. No cell was tested for whether bonds still join the silica to the hafnia.", "check_against_measurements": "At this dose the method failed its check. With La, Al and Y, mean shifts from the blank were 0.165 V off, where predicting no shift gives 0.166, though the three came out in the measured order. From the stack with no layer, which wasn't the check's zero, they were 0.05 V off. The measured values were interpolated or scaled from other doses, and the other elements and quantities are unchecked at this one. No measured shift was compared for Nd.", "limits": "There is no silicon channel, gate metal or fixed charge, and the layer was put at the interface by hand. The potentials have no explicit long-range electrostatics. PET-MAD's energies favour large dipoles more than r²SCAN's do, so it probably exaggerates differences between layers. The slab's free faces can set its gap. The melt's height is fixed by an assumed volume for each oxide, which the added thickness mostly repeats.", "note": "This is one small glass. Its step scatters from glass to glass by 0.6 to 1.2 V, depending on the layer, so only the mean of many is a prediction. A state's shares are as our DFT code divides it among the atoms, and another division would give other shares.", "caution": "Some of these results are doubtful; see the notes after them.", "zero_of_the_shifts": "The blank only adds HfO₂ to HfO₂, which should shift nothing, yet its vacuum step lies 0.21 ± 0.05 V from that of the stack with no layer, for an unknown cause. So the zero of these shifts is unsure by about that much, and those from the blank were mostly more negative than the measured ones.", "threshold_shift_of_all_cells_V": {"mean": -0.3, "standard_error": 0.073, "cells": 127, "mean_from_the_stack_with_no_layer": -0.086}, "r2SCAN": {"vacuum_step_hafnia_less_silica_eV": -0.728, "slab_gap_eV": 3.936, "highest_filled_state_shares": {"Si": 0.0, "O": 0.95, "Hf": 0.04, "Nd": 0.0}, "lowest_empty_state_shares": {"Si": 0.01, "O": 0.39, "Hf": 0.59, "Nd": 0.0}, "threshold_shift_V": -0.831, "largest_force_left_eV_per_angstrom": 0.214, "dopants": {"Nd": {"effective_coordination_number": 5.48, "oxygen_bond_angstrom": 2.379, "share_of_its_oxygens_on_Si": 0.57, "share_of_its_oxygens_on_Hf": 0.67}}, "Si_O_Si_bridges": 39, "oxygens_on_one_Si": 19, "O_O_bonds": 0}, "structure_from_the_learned_potentials": {"cell_angstrom": [10.5, 10.5, 28.0], "elements": "Si O Si O Si O Si Si O O O Si O Si O O O Si O O O O Si O Si O O O O Si O O O O O O Si Si Si Si Si O O O O O Si O O O O O O O O O Si O O O Si Si O O O Si O Si O O Si Si O O Hf Hf O O Hf O Hf O O O O Hf Hf O Hf O Hf O O Hf O O O O O Hf O Hf O O O O Hf O O O O Hf O O Hf O O Hf Hf O O Hf O Hf Hf O Hf O O O Hf O O O Hf O O O O O O Hf Hf O O Nd O O Nd Nd Nd O O O", "tags": "0101000011111101111111011001100100101110100001111000001000010100110100101212211221211221122211122111212111112212111122111222121212212212221212221111111111", "positions_angstrom": [[3.743, 9.258, 7.322], [4.926, 3.798, 11.252], [0.996, 9.025, 6.481], [2.942, 4.954, 14.715], [5.669, 6.847, 7.489], [3.729, 0.395, 7.536], [1.188, 6.043, 6.162], [9.689, 3.949, 5.93], [8.966, 9.07, 12.682], [1.804, 0.198, 12.521], [9.397, 4.22, 12.368], [8.717, 1.2, 9.387], [1.326, 7.876, 10.475], [1.407, 3.856, 10.833], [6.398, 7.084, 8.914], [4.198, 0.148, 13.991], [9.13, 2.327, 14.36], [9.473, 3.846, 13.964], [0.224, 4.621, 10.024], [8.837, 10.364, 10.302], [6.314, 5.877, 12.827], [1.031, 2.278, 10.992], [3.985, 4.706, 6.283], [6.626, 9.871, 11.67], [1.952, 3.976, 13.919], [5.349, 4.508, 5.357], [6.988, 3.467, 7.191], [8.686, 2.553, 10.332], [7.226, 8.331, 18.421], [10.188, 5.199, 8.596], [9.614, 4.097, 7.558], [3.562, 1.641, 10.876], [8.946, 6.193, 8.88], [3.477, 3.138, 6.521], [1.822, 4.404, 12.309], [4.702, 2.614, 8.603], [5.825, 4.378, 12.615], [8.842, 8.446, 18.049], [4.045, 3.049, 10.072], [4.295, 1.884, 7.219], [8.25, 3.788, 11.279], [2.595, 9.152, 6.173], [4.532, 5.652, 7.533], [8.241, 4.316, 5.225], [0.747, 9.041, 8.092], [2.711, 3.926, 9.841], [8.573, 2.908, 18.978], [8.037, 7.766, 10.753], [8.416, 4.655, 14.934], [8.18, 1.117, 6.187], [0.695, 7.567, 5.814], [9.844, 1.242, 8.196], [0.072, 10.287, 5.993], [0.232, 5.026, 5.344], [1.767, 10.447, 9.95], [2.716, 5.594, 5.758], [6.854, 4.629, 6.039], [5.634, 1.477, 6.406], [7.288, 1.22, 8.597], [0.436, 4.315, 14.5], [9.772, 1.103, 6.545], [8.086, 9.303, 11.351], [5.046, 8.304, 6.986], [3.22, 8.6, 8.716], [7.563, 5.065, 10.535], [7.676, 6.538, 9.786], [6.85, 6.189, 6.549], [1.746, 8.915, 9.361], [0.929, 5.877, 7.773], [10.278, 2.436, 5.746], [2.011, 0.988, 11.13], [7.044, 1.832, 7.101], [6.194, 6.233, 16.053], [3.023, 3.102, 20.762], [3.213, 10.14, 18.45], [1.775, 6.594, 22.349], [5.878, 4.849, 22.773], [1.297, 6.606, 16.816], [0.672, 8.271, 15.945], [0.628, 4.845, 22.775], [1.775, 3.097, 22.349], [1.91, 8.754, 17.855], [8.273, 3.096, 20.763], [6.469, 1.288, 14.479], [5.255, 3.825, 14.034], [9.686, 8.345, 21.245], [7.025, 3.097, 22.349], [3.758, 3.405, 17.12], [2.38, 3.125, 18.591], [0.63, 8.345, 22.769], [4.437, 8.349, 21.244], [5.552, 10.098, 20.959], [9.155, 4.434, 19.007], [2.288, 0.41, 14.597], [5.278, 9.877, 17.814], [0.63, 1.347, 22.772], [8.272, 6.6, 20.762], [1.687, 1.073, 18.619], [0.94, 2.961, 17.147], [4.63, 4.822, 15.8], [3.071, 4.85, 22.721], [5.555, 7.713, 17.31], [0.301, 6.593, 20.959], [8.86, 10.098, 17.767], [10.199, 7.336, 14.433], [8.849, 2.664, 17.21], [7.055, 0.05, 18.604], [4.128, 8.179, 19.045], [0.303, 3.097, 20.958], [3.021, 10.096, 20.761], [4.276, 1.558, 19.074], [9.688, 4.845, 21.246], [6.814, 0.997, 16.829], [3.944, 6.439, 17.09], [0.036, 1.205, 17.431], [9.875, 8.116, 19.171], [8.322, 1.35, 22.72], [1.774, 10.095, 22.346], [5.319, 0.08, 15.718], [3.376, 0.32, 16.433], [1.67, 4.956, 18.781], [9.688, 1.348, 21.245], [5.879, 1.347, 22.774], [7.023, 6.598, 22.348], [5.378, 3.159, 18.462], [3.072, 8.347, 22.719], [2.547, 6.806, 18.49], [3.071, 1.349, 22.714], [0.562, 0.004, 15.927], [8.319, 4.848, 22.717], [4.437, 4.848, 21.246], [4.526, 4.725, 19.185], [8.322, 8.348, 22.721], [8.271, 10.099, 20.763], [7.523, 2.571, 15.608], [5.551, 3.098, 20.96], [3.022, 6.598, 20.762], [5.88, 8.35, 22.772], [1.949, 8.855, 14.52], [0.299, 10.096, 20.959], [2.221, 2.403, 14.158], [4.439, 1.347, 21.243], [7.025, 10.097, 22.35], [5.551, 6.599, 20.958], [9.153, 7.675, 16.671], [5.569, 1.129, 12.412], [5.983, 8.725, 15.598], [7.063, 3.269, 12.294], [0.665, 8.346, 12.58], [10.232, 5.007, 16.982], [7.723, 7.078, 14.38], [7.078, 2.122, 19.005], [9.571, 1.618, 19.227], [6.229, 3.708, 16.716]]}, "structure_after_r2SCAN": {"cell_angstrom": [10.5, 10.5, 28.0], "elements": "Si O Si O Si O Si Si O O O Si O Si O O O Si O O O O Si O Si O O O O Si O O O O O O Si Si Si Si Si O O O O O Si O O O O O O O O O Si O O O Si Si O O O Si O Si O O Si Si O O Hf Hf O O Hf O Hf O O O O Hf Hf O Hf O Hf O O Hf O O O O O Hf O Hf O O O O Hf O O O O Hf O O Hf O O Hf Hf O O Hf O Hf Hf O Hf O O O Hf O O O Hf O O O O O O Hf Hf O O Nd O O Nd Nd Nd O O O", "tags": "0101000011111101111111011001100100101110100001111000001000010100110100101212211221211221122211122111212111112212111122111222121212212212221212221111111111", "positions_angstrom": [[3.743, 9.258, 7.322], [4.84, 3.737, 11.253], [0.996, 9.025, 6.481], [2.988, 4.894, 14.41], [5.669, 6.847, 7.489], [3.729, 0.395, 7.536], [1.188, 6.043, 6.162], [9.689, 3.949, 5.93], [8.488, 9.195, 12.688], [1.517, 0.243, 12.345], [9.322, 4.261, 12.242], [8.718, 1.166, 9.373], [1.28, 7.916, 10.486], [1.381, 3.849, 10.712], [6.398, 7.084, 8.914], [4.039, 0.216, 13.66], [8.967, 2.433, 14.227], [9.386, 3.935, 13.838], [0.19, 4.653, 10.006], [8.831, 10.312, 10.28], [6.213, 5.819, 12.72], [0.95, 2.288, 10.778], [3.985, 4.706, 6.283], [6.375, 9.894, 11.153], [1.867, 3.961, 13.76], [5.349, 4.508, 5.357], [6.988, 3.467, 7.191], [8.712, 2.523, 10.282], [7.014, 8.323, 18.146], [10.188, 5.199, 8.596], [9.614, 4.097, 7.558], [3.469, 1.656, 10.839], [8.946, 6.193, 8.88], [3.477, 3.138, 6.521], [1.784, 4.363, 12.169], [4.702, 2.614, 8.603], [5.811, 4.308, 12.544], [8.593, 8.519, 17.699], [3.987, 3.047, 10.033], [4.295, 1.884, 7.219], [8.208, 3.757, 11.176], [2.595, 9.152, 6.173], [4.532, 5.652, 7.533], [8.241, 4.316, 5.225], [0.747, 9.041, 8.092], [2.684, 3.932, 9.722], [8.385, 2.886, 18.632], [8.028, 7.722, 10.762], [8.362, 4.816, 14.762], [8.18, 1.117, 6.187], [0.695, 7.567, 5.814], [9.844, 1.242, 8.196], [0.072, 10.287, 5.993], [0.232, 5.026, 5.344], [1.783, 10.468, 9.818], [2.716, 5.594, 5.758], [6.854, 4.629, 6.039], [5.634, 1.477, 6.406], [7.288, 1.22, 8.597], [0.373, 4.367, 14.353], [9.772, 1.103, 6.545], [7.845, 9.312, 11.217], [5.046, 8.304, 6.986], [3.22, 8.6, 8.716], [7.487, 5.008, 10.424], [7.66, 6.508, 9.763], [6.85, 6.189, 6.549], [1.747, 8.905, 9.352], [0.929, 5.877, 7.773], [10.278, 2.436, 5.746], [1.912, 1.012, 10.994], [7.044, 1.832, 7.101], [6.061, 6.296, 15.802], [2.815, 3.096, 20.405], [2.996, 10.127, 18.118], [1.566, 6.587, 21.992], [5.67, 4.842, 22.416], [1.098, 6.579, 16.481], [0.487, 8.252, 15.632], [0.42, 4.838, 22.418], [1.567, 3.09, 21.992], [1.706, 8.724, 17.528], [8.065, 3.089, 20.406], [6.481, 1.104, 14.194], [5.457, 3.676, 14.027], [9.478, 8.338, 20.888], [6.817, 3.09, 21.992], [3.627, 3.33, 16.778], [2.211, 3.15, 18.241], [0.422, 8.338, 22.412], [4.229, 8.342, 20.887], [5.344, 10.091, 20.602], [8.951, 4.422, 18.677], [2.118, 0.395, 14.37], [5.07, 9.815, 17.452], [0.422, 1.34, 22.415], [8.064, 6.593, 20.405], [1.503, 1.092, 18.219], [0.732, 3.009, 16.81], [4.548, 4.867, 15.642], [2.863, 4.843, 22.364], [5.381, 7.73, 17.02], [0.092, 6.586, 20.602], [8.486, 10.171, 17.373], [10.013, 7.364, 14.093], [8.588, 2.662, 16.894], [6.741, 0.073, 18.312], [3.918, 8.173, 18.728], [0.095, 3.09, 20.602], [2.813, 10.089, 20.404], [4.114, 1.465, 18.751], [9.479, 4.838, 20.889], [6.248, 1.273, 16.617], [3.768, 6.439, 16.797], [-0.178, 1.267, 17.058], [9.668, 8.226, 18.794], [8.114, 1.343, 22.363], [1.566, 10.088, 21.989], [5.155, 0.057, 15.38], [3.2, 0.255, 16.113], [1.447, 4.955, 18.443], [9.48, 1.34, 20.888], [5.671, 1.34, 22.417], [6.815, 6.591, 21.991], [5.225, 3.078, 18.148], [2.864, 8.34, 22.362], [2.338, 6.794, 18.163], [2.863, 1.342, 22.357], [0.372, -0.018, 15.631], [8.111, 4.841, 22.36], [4.229, 4.841, 20.888], [4.245, 4.631, 18.83], [8.114, 8.341, 22.364], [8.063, 10.092, 20.406], [7.208, 2.653, 15.284], [5.343, 3.09, 20.603], [2.814, 6.59, 20.405], [5.672, 8.343, 22.415], [1.74, 8.857, 14.196], [0.09, 10.089, 20.602], [2.054, 2.385, 13.992], [4.231, 1.34, 20.886], [6.817, 10.09, 21.993], [5.343, 6.592, 20.601], [8.93, 7.754, 16.319], [5.507, 1.103, 12.182], [5.89, 8.736, 15.287], [7.012, 3.188, 12.143], [0.282, 8.623, 12.364], [10.029, 4.997, 16.726], [7.605, 7.178, 14.19], [6.921, 2.052, 18.76], [9.431, 1.631, 18.875], [6.162, 3.884, 16.597]]}, "notes_on_the_results": {"known_limit": "Where our DFT code holds a lanthanide's 4f shell in the core, it uses pslibrary's PAW files with an added f projector. That projector was set by agreement with VASP, so a repeat in VASP isn't wholly independent. "}, "run_times": ["melt and quench of 2 cells with the learned potential PET-MAD, 64 runs (154 atoms): 2,499 to 5,071 s each on 4 vCPUs (AMD EPYC, Intel Xeon).", "r²SCAN relaxation in our DFT code, 127 runs (154 atoms): 107 to 627 s each on 16 vCPUs (AMD EPYC, Intel Xeon).", "HSE06 single point in our DFT code, 4 runs (154 atoms): 523 to 857 s each on 16 vCPUs (AMD EPYC, Intel Xeon)."]}